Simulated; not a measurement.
{"material": "amorphous B₀.₉Pr₀.₁O₁.₅ on GaN", "family": "amorphous insulators on GaN and silicon carbide", "design": {"channel": "GaN", "host": "B", "guest": "Pr", "share": 0.1, "nitrogen": 0}, "what": "one periodic stack of amorphous B₀.₉Pr₀.₁O₁.₅ and GaN(0001), with two interfaces", "formula": "Ga120Pr5B47H18N120O87", "method": "Quenched from the melt with the learned potential PET-MAD, and partly relaxed in r²SCAN (our DFT code) with the channel's inner planes held. The barriers use this stack's line-up, HSE06 edges for the channel, and dielectric-dependent PBE0 edges for the vibrating glass. The channel is two mirrored halves, whose backs are capped with hydrogen and face each other across a gap.", "check_against_measurements": {"summary": "Barriers for holes were compared with 18 photoemission values from three groups, mostly of simple oxides on GaN. A change of insulator within one group's values was 0.63 eV off, against 1.03 eV for predicting no change, but among the metal oxides alone it was hardly better than predicting no change. Barriers for electrons failed the same check (1.6 eV off, no better than no change), and oxynitrides, the interface's own dipole and the other properties are unchecked.", "properties": {"barrier for holes": {"bar": "missed, with an error in a change of 0.63 eV, where 0.5 was allowed and predicting no change gives 1.03", "least_change_taken_as_resolved": "0.65 eV"}}, "failed": {"barrier for electrons": "an error in a change of 1.63 eV, against a bar of 0.50 and 1.60 for predicting no change"}}, "known_limit": "Against 12 measured cases on GaN and SiC, ten of this method's conduction edges were within about 0.8 eV, as often high as low. MgO's was about 3 eV too low, and that of an oxide of Al and Ti 1.5 eV too high. So a change in the barrier for electrons between insulators was no better than predicting none. Where our DFT code holds a lanthanide's 4f shell in the core, it uses pslibrary's PAW files with an added f projector. That projector was set by agreement with VASP, so a repeat in VASP isn't wholly independent.", "caveats": ["The learned potential treated Pr as La. DFT has Pr with its 4f shell in the core, so the edges leave out any 4f levels.", "By our own rule, a cell is partly crystallised if its cations' strongest Bragg peak is over half a perfect crystal's. Glassy ones have 0.15 to 0.4 of it, and some lie between.", "The hybrid's gaps of these glasses can miss those of real films by about 2 eV either way. Silica's is 9.9 eV against a measured 8.9 (Afanas'ev and Stesmans, 2000), and MgO's barriers on GaN are 2.3 eV for holes and 0.1 for electrons, against a measured 1.2 and 2.8 (Supardan and colleagues, 2019)."], "quench_ps": 14.1, "partly_crystallised": false, "strongest_bragg_peak_of_the_cations": 0.207, "barriers_ev": {"electrons": 3.416, "holes": 2.518}, "r2scan_gap_at_one_k_point_ev": 2.15, "largest_force_left_ev_angstrom": 0.704, "structure_from_learned_potential": {"lattice_angstrom": [[9.567, 5.524, 0.0], [-9.567, 5.524, 0.0], [0.0, 0.0, 48.183]], "sites_fractional": [["Ga", 0.9959, 0.4997, 0.5815], ["Ga", 0.1696, 0.8346, 0.58], ["Ga", 0.01, 0.0004, 0.5836], ["Ga", 0.1563, 0.3379, 0.586], ["Ga", 0.3305, 0.6706, 0.5831], ["Ga", 0.3324, 0.1682, 0.5826], ["Ga", 0.4991, 0.5067, 0.5827], ["Ga", 0.6629, 0.8279, 0.5823], ["Ga", 0.4962, 0.9986, 0.5789], ["Ga", 0.6644, 0.3359, 0.5818], ["Ga", 0.8374, 0.6734, 0.5824], ["Ga", 0.8244, 0.164, 0.5806], ["N", 0.1622, 0.6651, 0.568], ["N", 0.3337, 0.0032, 0.5671], ["N", 0.1651, 0.1742, 0.5708], ["N", 0.3258, 0.5005, 0.5706], ["N", 0.4999, 0.8327, 0.568], ["N", 0.4972, 0.3366, 0.5699], ["N", 0.6698, 0.6675, 0.5679], ["N", 0.8364, 0.0003, 0.5721], ["N", 0.6626, 0.1668, 0.5679], ["N", 0.8307, 0.5035, 0.5692], ["N", 0.0044, 0.8369, 0.5678], ["N", 0.9905, 0.3288, 0.5685], ["Ga", 0.1663, 0.6663, 0.5281], ["Ga", 0.3331, 0.0007, 0.5275], ["Ga", 0.1662, 0.1683, 0.5296], ["Ga", 0.3317, 0.4997, 0.5296], ["Ga", 0.4997, 0.8322, 0.5281], ["Ga", 0.4993, 0.3339, 0.529], ["Ga", 0.6672, 0.6663, 0.5283], ["Ga", 0.8341, 0.9995, 0.5293], ["Ga", 0.6663, 0.1671, 0.5276], ["Ga", 0.8334, 0.5011, 0.5287], ["Ga", 0.0003, 0.8336, 0.528], ["Ga", 0.9998, 0.333, 0.5284], ["N", 0.0, 0.5, 0.5151], ["N", 0.1667, 0.8333, 0.5151], ["N", 0.0, 0.0, 0.5151], ["N", 0.1667, 0.3333, 0.5151], ["N", 0.3333, 0.6667, 0.5151], ["N", 0.3333, 0.1667, 0.5151], ["N", 0.5, 0.5, 0.5151], ["N", 0.6667, 0.8333, 0.5151], ["N", 0.5, 0.0, 0.5151], ["N", 0.6667, 0.3333, 0.5151], ["N", 0.8333, 0.6667, 0.5151], ["N", 0.8333, 0.1667, 0.5151], ["Ga", 0.0, 0.5, 0.4745], ["Ga", 0.1667, 0.8333, 0.4745], ["Ga", 0.0, 0.0, 0.4745], ["Ga", 0.1667, 0.3333, 0.4745], ["Ga", 0.3333, 0.6667, 0.4745], ["Ga", 0.3333, 0.1667, 0.4745], ["Ga", 0.5, 0.5, 0.4745], ["Ga", 0.6667, 0.8333, 0.4745], ["Ga", 0.5, 0.0, 0.4745], ["Ga", 0.6667, 0.3333, 0.4745], ["Ga", 0.8333, 0.6667, 0.4745], ["Ga", 0.8333, 0.1667, 0.4745], ["N", 0.1667, 0.6667, 0.4612], ["N", 0.3333, 1.0, 0.4612], ["N", 0.1667, 0.1667, 0.4612], ["N", 0.3333, 0.5, 0.4612], ["N", 0.5, 0.8333, 0.4612], ["N", 0.5, 0.3333, 0.4612], ["N", 0.6667, 0.6667, 0.4612], ["N", 0.8333, 1.0, 0.4612], ["N", 0.6667, 0.1667, 0.4612], ["N", 0.8333, 0.5, 0.4612], ["N", 0.0, 0.8333, 0.4612], ["N", 1.0, 0.3333, 0.4612], ["Ga", 0.1667, 0.6667, 0.4206], ["Ga", 0.3333, 1.0, 0.4206], ["Ga", 0.1667, 0.1667, 0.4206], ["Ga", 0.3333, 0.5, 0.4206], ["Ga", 0.5, 0.8333, 0.4206], ["Ga", 0.5, 0.3333, 0.4206], ["Ga", 0.6667, 0.6667, 0.4206], ["Ga", 0.8333, 1.0, 0.4206], ["Ga", 0.6667, 0.1667, 0.4206], ["Ga", 0.8333, 0.5, 0.4206], ["Ga", 0.0, 0.8333, 0.4206], ["Ga", 1.0, 0.3333, 0.4206], ["N", 0.0, 0.5, 0.4073], ["N", 0.1667, 0.8333, 0.4073], ["N", 0.0, 0.0, 0.4073], ["N", 0.1667, 0.3333, 0.4073], ["N", 0.3333, 0.6667, 0.4073], ["N", 0.3333, 0.1667, 0.4073], ["N", 0.5, 0.5, 0.4073], ["N", 0.6667, 0.8333, 0.4073], ["N", 0.5, 0.0, 0.4073], ["N", 0.6667, 0.3333, 0.4073], ["N", 0.8333, 0.6667, 0.4073], ["N", 0.8333, 0.1667, 0.4073], ["Ga", 0.0, 0.5, 0.3667], ["Ga", 0.1667, 0.8333, 0.3667], ["Ga", 0.0, 0.0, 0.3667], ["Ga", 0.1667, 0.3333, 0.3667], ["Ga", 0.3333, 0.6667, 0.3667], ["Ga", 0.3333, 0.1667, 0.3667], ["Ga", 0.5, 0.5, 0.3667], ["Ga", 0.6667, 0.8333, 0.3667], ["Ga", 0.5, 0.0, 0.3667], ["Ga", 0.6667, 0.3333, 0.3667], ["Ga", 0.8333, 0.6667, 0.3667], ["Ga", 0.8333, 0.1667, 0.3667], ["N", 0.1667, 0.6667, 0.3534], ["N", 0.3333, 1.0, 0.3534], ["N", 0.1667, 0.1667, 0.3534], ["N", 0.3333, 0.5, 0.3534], ["N", 0.5, 0.8333, 0.3534], ["N", 0.5, 0.3333, 0.3534], ["N", 0.6667, 0.6667, 0.3534], ["N", 0.8333, 1.0, 0.3534], ["N", 0.6667, 0.1667, 0.3534], ["N", 0.8333, 0.5, 0.3534], ["N", 0.0, 0.8333, 0.3534], ["N", 1.0, 0.3333, 0.3534], ["H", 0.3333, 1.0, 0.3323], ["H", 0.1667, 0.1667, 0.3323], ["H", 0.3333, 0.5, 0.3323], ["H", 0.5, 0.8333, 0.3323], ["H", 0.6667, 0.6667, 0.3323], ["H", 0.6667, 0.1667, 0.3323], ["H", 0.8333, 0.5, 0.3323], ["H", 0.0, 0.8333, 0.3323], ["H", 1.0, 0.3333, 0.3323], ["Ga", 0.9967, 0.5015, 0.0011], ["Ga", 0.1679, 0.8283, 0.0], ["Ga", 0.0002, 0.9961, 0.9998], ["Ga", 0.165, 0.3299, 0.9983], ["Ga", 0.3358, 0.6647, 0.0006], ["Ga", 0.3306, 0.1632, 0.0013], ["Ga", 0.4973, 0.498, 0.0073], ["Ga", 0.6695, 0.8376, 0.0006], ["Ga", 0.4996, 0.9967, 0.9995], ["Ga", 0.661, 0.3269, 0.9999], ["Ga", 0.8278, 0.6608, 0.0007], ["Ga", 0.8334, 0.1592, 0.9997], ["N", 0.168, 0.6625, 0.0136], ["N", 0.3326, 0.9965, 0.0133], ["N", 0.166, 0.1652, 0.0134], ["N", 0.3306, 0.497, 0.0141], ["N", 0.5006, 0.8325, 0.0137], ["N", 0.4975, 0.331, 0.0144], ["N", 0.6644, 0.6665, 0.0133], ["N", 0.8376, 0.9978, 0.015], ["N", 0.6668, 0.1636, 0.0128], ["N", 0.8262, 0.4928, 0.0137], ["N", 0.9986, 0.8257, 0.013], ["N", 0.9977, 0.3331, 0.0118], ["Ga", 0.1669, 0.6664, 0.054], ["Ga", 0.3334, 0.999, 0.0538], ["Ga", 0.1662, 0.1666, 0.0536], ["Ga", 0.331, 0.4994, 0.0547], ["Ga", 0.5003, 0.8338, 0.0539], ["Ga", 0.4999, 0.3315, 0.055], ["Ga", 0.6682, 0.6687, 0.0546], ["Ga", 0.8346, 0.0003, 0.0544], ["Ga", 0.6671, 0.166, 0.0534], ["Ga", 0.8323, 0.4987, 0.054], ["Ga", 0.0005, 0.833, 0.0535], ["Ga", 0.9995, 0.333, 0.0531], ["N", 0.0, 0.5, 0.0672], ["N", 0.1667, 0.8333, 0.0672], ["N", 0.0, 0.0, 0.0672], ["N", 0.1667, 0.3333, 0.0672], ["N", 0.3333, 0.6667, 0.0672], ["N", 0.3333, 0.1667, 0.0672], ["N", 0.5, 0.5, 0.0672], ["N", 0.6667, 0.8333, 0.0672], ["N", 0.5, 0.0, 0.0672], ["N", 0.6667, 0.3333, 0.0672], ["N", 0.8333, 0.6667, 0.0672], ["N", 0.8333, 0.1667, 0.0672], ["Ga", 0.0, 0.5, 0.1078], ["Ga", 0.1667, 0.8333, 0.1078], ["Ga", 0.0, 0.0, 0.1078], ["Ga", 0.1667, 0.3333, 0.1078], ["Ga", 0.3333, 0.6667, 0.1078], ["Ga", 0.3333, 0.1667, 0.1078], ["Ga", 0.5, 0.5, 0.1078], ["Ga", 0.6667, 0.8333, 0.1078], ["Ga", 0.5, 0.0, 0.1078], ["Ga", 0.6667, 0.3333, 0.1078], ["Ga", 0.8333, 0.6667, 0.1078], ["Ga", 0.8333, 0.1667, 0.1078], ["N", 0.1667, 0.6667, 0.1211], ["N", 0.3333, 1.0, 0.1211], ["N", 0.1667, 0.1667, 0.1211], ["N", 0.3333, 0.5, 0.1211], ["N", 0.5, 0.8333, 0.1211], ["N", 0.5, 0.3333, 0.1211], ["N", 0.6667, 0.6667, 0.1211], ["N", 0.8333, 1.0, 0.1211], ["N", 0.6667, 0.1667, 0.1211], ["N", 0.8333, 0.5, 0.1211], ["N", 0.0, 0.8333, 0.1211], ["N", 1.0, 0.3333, 0.1211], ["Ga", 0.1667, 0.6667, 0.1617], ["Ga", 0.3333, 1.0, 0.1617], ["Ga", 0.1667, 0.1667, 0.1617], ["Ga", 0.3333, 0.5, 0.1617], ["Ga", 0.5, 0.8333, 0.1617], ["Ga", 0.5, 0.3333, 0.1617], ["Ga", 0.6667, 0.6667, 0.1617], ["Ga", 0.8333, 1.0, 0.1617], ["Ga", 0.6667, 0.1667, 0.1617], ["Ga", 0.8333, 0.5, 0.1617], ["Ga", 0.0, 0.8333, 0.1617], ["Ga", 1.0, 0.3333, 0.1617], ["N", 0.0, 0.5, 0.175], ["N", 0.1667, 0.8333, 0.175], ["N", 0.0, 0.0, 0.175], ["N", 0.1667, 0.3333, 0.175], ["N", 0.3333, 0.6667, 0.175], ["N", 0.3333, 0.1667, 0.175], ["N", 0.5, 0.5, 0.175], ["N", 0.6667, 0.8333, 0.175], ["N", 0.5, 0.0, 0.175], ["N", 0.6667, 0.3333, 0.175], ["N", 0.8333, 0.6667, 0.175], ["N", 0.8333, 0.1667, 0.175], ["Ga", 0.0, 0.5, 0.2156], ["Ga", 0.1667, 0.8333, 0.2156], ["Ga", 0.0, 0.0, 0.2156], ["Ga", 0.1667, 0.3333, 0.2156], ["Ga", 0.3333, 0.6667, 0.2156], ["Ga", 0.3333, 0.1667, 0.2156], ["Ga", 0.5, 0.5, 0.2156], ["Ga", 0.6667, 0.8333, 0.2156], ["Ga", 0.5, 0.0, 0.2156], ["Ga", 0.6667, 0.3333, 0.2156], ["Ga", 0.8333, 0.6667, 0.2156], ["Ga", 0.8333, 0.1667, 0.2156], ["N", 0.1667, 0.6667, 0.2289], ["N", 0.3333, 1.0, 0.2289], ["N", 0.1667, 0.1667, 0.2289], ["N", 0.3333, 0.5, 0.2289], ["N", 0.5, 0.8333, 0.2289], ["N", 0.5, 0.3333, 0.2289], ["N", 0.6667, 0.6667, 0.2289], ["N", 0.8333, 1.0, 0.2289], ["N", 0.6667, 0.1667, 0.2289], ["N", 0.8333, 0.5, 0.2289], ["N", 0.0, 0.8333, 0.2289], ["N", 1.0, 0.3333, 0.2289], ["H", 0.3333, 1.0, 0.2501], ["H", 0.1667, 0.1667, 0.2501], ["H", 0.3333, 0.5, 0.2501], ["H", 0.5, 0.8333, 0.2501], ["H", 0.6667, 0.6667, 0.2501], ["H", 0.6667, 0.1667, 0.2501], ["H", 0.8333, 0.5, 0.2501], ["H", 0.0, 0.8333, 0.2501], ["H", 1.0, 0.3333, 0.2501], ["B", 0.0363, 0.405, 0.6336], ["O", 0.0199, 0.075, 0.6792], ["O", 0.6159, 0.3077, 0.9626], ["O", 0.7928, 0.491, 0.8746], ["O", 0.5066, 0.1129, 0.8691], ["O", 0.3585, 0.1636, 0.9634], ["O", 0.0319, 0.1806, 0.8824], ["O", 0.8052, 0.6298, 0.9628], ["B", 0.3011, 0.9473, 0.6724], ["O", 0.7042, 0.9181, 0.7361], ["B", 0.7308, 0.0297, 0.9073], ["Pr", 0.1748, 0.3948, 0.9192], ["O", 0.4521, 0.712, 0.6635], ["B", 0.4367, 0.4673, 0.8754], ["O", 0.7522, 0.2878, 0.6621], ["B", 0.8061, 0.9659, 0.7171], ["Pr", 0.6141, 0.0692, 0.7259], ["O", 0.9601, 0.7252, 0.866], ["O", 0.2264, 0.9934, 0.6597], ["O", 0.1111, 0.1236, 0.8421], ["O", 0.4053, 0.6796, 0.7508], ["O", 0.8809, 0.5467, 0.8294], ["B", 0.9507, 0.8336, 0.634], ["B", 0.804, 0.5394, 0.701], ["O", 0.0322, 0.9617, 0.8793], ["B", 0.8191, 0.9213, 0.8297], ["O", 0.1004, 0.8465, 0.8151], ["Pr", 0.7337, 0.7022, 0.7484], ["O", 0.6817, 0.8811, 0.8305], ["O", 0.8042, 0.9872, 0.9226], ["B", 0.4357, 0.9388, 0.7928], ["O", 0.3529, 0.2444, 0.776], ["B", 0.6336, 0.6067, 0.6804], ["O", 0.4809, 0.5154, 0.8488], ["O", 0.71, 0.2369, 0.7576], ["O", 0.7017, 0.8667, 0.9638], ["Pr", 0.687, 0.2791, 0.8924], ["O", 0.9351, 0.84, 0.662], ["O", 0.8127, 0.4522, 0.7833], ["O", 0.8405, 0.61, 0.7249], ["B", 0.9194, 0.2017, 0.8869], ["O", 0.9909, 0.5671, 0.964], ["O", 0.8407, 0.1225, 0.9629], ["O", 0.2899, 0.9709, 0.8454], ["O", 0.22, 0.8722, 0.6184], ["O", 0.874, 0.1088, 0.7108], ["O", 0.6215, 0.0417, 0.9177], ["O", 0.9997, 0.3942, 0.6617], ["O", 0.6211, 0.2454, 0.8015], ["O", 0.6591, 0.6704, 0.6561], ["B", 0.3229, 0.8349, 0.6277], ["B", 0.4175, 0.0946, 0.8492], ["O", 0.83, 0.8774, 0.7005], ["O", 0.5582, 0.6431, 0.7002], ["O", 0.6834, 0.5208, 0.6874], ["B", 0.7851, 0.9919, 0.9519], ["O", 0.6546, 0.8068, 0.6195], ["O", 0.4868, 0.8308, 0.7005], ["B", 0.0344, 0.7927, 0.7902], ["O", 0.1459, 0.9377, 0.7218], ["B", 0.2855, 0.0113, 0.7203], ["B", 0.7172, 0.3115, 0.7802], ["B", 0.111, 0.6874, 0.946], ["O", 0.3704, 0.6678, 0.9635], ["O", 0.2622, 0.2164, 0.9109], ["B", 0.9322, 0.9323, 0.6799], ["B", 0.8568, 0.5572, 0.8023], ["B", 0.3323, 0.7159, 0.9416], ["O", 0.5133, 0.5513, 0.6189], ["O", 0.4741, 0.3689, 0.8855], ["O", 0.4842, 0.2376, 0.9219], ["O", 0.5079, 0.9266, 0.8147], ["B", 0.6027, 0.6756, 0.6311], ["B", 0.5899, 0.8676, 0.8108], ["B", 0.7186, 0.258, 0.6348], ["B", 0.213, 0.0023, 0.63], ["O", 0.3658, 0.5067, 0.8915], ["O", 0.1838, 0.3478, 0.9618], ["B", 0.2417, 0.9287, 0.8193], ["O", 0.1913, 0.8147, 0.9618], ["O", 0.3571, 0.9918, 0.6987], ["B", 0.0612, 0.8953, 0.7457], ["B", 0.4819, 0.7872, 0.767], ["O", 0.3292, 0.9616, 0.7966], ["B", 0.5454, 0.2921, 0.8153], ["O", 0.3091, 0.1288, 0.6191], ["O", 0.1094, 0.2855, 0.7064], ["O", 0.0263, 0.989, 0.9629], ["O", 0.0572, 0.961, 0.6213], ["O", 0.8843, 0.485, 0.6905], ["Pr", 0.1479, 0.9815, 0.9309], ["B", 0.0053, 0.1602, 0.6979], ["B", 0.2748, 0.2704, 0.7945], ["O", 0.7823, 0.0939, 0.8817], ["B", 0.4618, 0.441, 0.8252], ["O", 0.6709, 0.3232, 0.6192], ["O", 0.0013, 0.7016, 0.9301], ["O", 0.8938, 0.6889, 0.7908], ["B", 0.4659, 0.8452, 0.6702], ["O", 0.9846, 0.4741, 0.6185], ["O", 0.4361, 0.2022, 0.8315], ["O", 0.5887, 0.9723, 0.6607], ["O", 0.1318, 0.1805, 0.7944], ["O", 0.9524, 0.9116, 0.7499], ["O", 0.3734, 0.1077, 0.74], ["B", 0.8823, 0.3958, 0.671], ["B", 0.8741, 0.5873, 0.8565], ["B", 0.4874, 0.2356, 0.9512], ["O", 0.1079, 0.3441, 0.6226], ["O", 0.4791, 0.9675, 0.6182], ["O", 0.9403, 0.3197, 0.8983], ["O", 0.5022, 0.5295, 0.7566], ["O", 0.5691, 0.4268, 0.8136], ["O", 0.2624, 0.2327, 0.73], ["B", 0.4, 0.5488, 0.7483], ["O", 0.2759, 0.4555, 0.7353], ["B", 0.518, 0.9552, 0.9371], ["O", 0.1042, 0.8347, 0.7659], ["B", 0.5981, 0.0166, 0.6344], ["B", 0.3985, 0.2743, 0.9059], ["B", 0.0508, 0.1138, 0.8166], ["B", 0.218, 0.3265, 0.7243], ["B", 0.9537, 0.8412, 0.8624], ["O", 0.8589, 0.8442, 0.8449], ["O", 0.5121, 0.006, 0.9617], ["O", 0.5717, 0.7882, 0.7874], ["B", 0.4985, 0.7168, 0.6899], ["B", 0.0577, 0.0884, 0.8681], ["O", 0.875, 0.717, 0.6194], ["O", 0.9087, 0.0335, 0.8137], ["O", 0.4637, 0.9058, 0.7662], ["O", 0.3388, 0.855, 0.6597], ["B", 0.3302, 0.2, 0.7493], ["O", 0.7214, 0.1342, 0.6241], ["O", 0.331, 0.3768, 0.8132], ["O", 0.4224, 0.8293, 0.9263], ["O", 0.3108, 0.7143, 0.6185], ["B", 0.9122, 0.6266, 0.9516], ["O", 0.1931, 0.6411, 0.9319]]}, "structure_after_r2scan": {"lattice_angstrom": [[9.567, 5.524, 0.0], [-9.567, 5.524, 0.0], [0.0, 0.0, 48.183]], "sites_fractional": [["Ga", 0.9896, 0.4926, 0.5801], ["Ga", 0.1696, 0.8346, 0.5799], ["Ga", 0.0081, 0.002, 0.5827], ["Ga", 0.1608, 0.3417, 0.5844], ["Ga", 0.3332, 0.67, 0.5842], ["Ga", 0.3325, 0.1669, 0.5828], ["Ga", 0.4981, 0.5081, 0.5822], ["Ga", 0.6662, 0.8291, 0.5832], ["Ga", 0.5027, 0.0023, 0.5795], ["Ga", 0.6643, 0.3361, 0.5821], ["Ga", 0.8392, 0.6743, 0.5822], ["Ga", 0.8243, 0.1667, 0.5837], ["N", 0.1606, 0.6618, 0.5693], ["N", 0.3358, 0.0022, 0.5676], ["N", 0.1664, 0.1749, 0.5706], ["N", 0.3271, 0.5024, 0.5693], ["N", 0.5011, 0.8316, 0.5689], ["N", 0.4968, 0.3369, 0.5704], ["N", 0.6713, 0.668, 0.5681], ["N", 0.8361, 0.0026, 0.5719], ["N", 0.6665, 0.1707, 0.5676], ["N", 0.8309, 0.5046, 0.5686], ["N", 0.0057, 0.8387, 0.5676], ["N", 0.9918, 0.3267, 0.5684], ["Ga", 0.1664, 0.6658, 0.5286], ["Ga", 0.3339, 0.0008, 0.5278], ["Ga", 0.1665, 0.1684, 0.5294], ["Ga", 0.3318, 0.5002, 0.529], ["Ga", 0.5, 0.832, 0.5286], ["Ga", 0.4996, 0.3341, 0.5292], ["Ga", 0.6676, 0.6668, 0.5284], ["Ga", 0.8337, 0.0006, 0.5296], ["Ga", 0.6674, 0.1677, 0.5279], ["Ga", 0.8328, 0.5011, 0.5284], ["Ga", 0.0002, 0.8337, 0.5278], ["Ga", 0.9991, 0.3315, 0.5284], ["N", 0.0, 0.5, 0.5151], ["N", 0.1667, 0.8333, 0.5151], ["N", 0.0, 0.0, 0.5151], ["N", 0.1667, 0.3333, 0.5151], ["N", 0.3333, 0.6667, 0.5151], ["N", 0.3333, 0.1667, 0.5151], ["N", 0.5, 0.5, 0.5151], ["N", 0.6667, 0.8333, 0.5151], ["N", 0.5, 0.0, 0.5151], ["N", 0.6667, 0.3333, 0.5151], ["N", 0.8333, 0.6667, 0.5151], ["N", 0.8333, 0.1667, 0.5151], ["Ga", 0.0, 0.5, 0.4745], ["Ga", 0.1667, 0.8333, 0.4745], ["Ga", 0.0, 0.0, 0.4745], ["Ga", 0.1667, 0.3333, 0.4745], ["Ga", 0.3333, 0.6667, 0.4745], ["Ga", 0.3333, 0.1667, 0.4745], ["Ga", 0.5, 0.5, 0.4745], ["Ga", 0.6667, 0.8333, 0.4745], ["Ga", 0.5, 0.0, 0.4745], ["Ga", 0.6667, 0.3333, 0.4745], ["Ga", 0.8333, 0.6667, 0.4745], ["Ga", 0.8333, 0.1667, 0.4745], ["N", 0.1667, 0.6667, 0.4612], ["N", 0.3333, 1.0, 0.4612], ["N", 0.1667, 0.1667, 0.4612], ["N", 0.3333, 0.5, 0.4612], ["N", 0.5, 0.8333, 0.4612], ["N", 0.5, 0.3333, 0.4612], ["N", 0.6667, 0.6667, 0.4612], ["N", 0.8333, 1.0, 0.4612], ["N", 0.6667, 0.1667, 0.4612], ["N", 0.8333, 0.5, 0.4612], ["N", 0.0, 0.8333, 0.4612], ["N", 1.0, 0.3333, 0.4612], ["Ga", 0.1667, 0.6667, 0.4206], ["Ga", 0.3333, 1.0, 0.4206], ["Ga", 0.1667, 0.1667, 0.4206], ["Ga", 0.3333, 0.5, 0.4206], ["Ga", 0.5, 0.8333, 0.4206], ["Ga", 0.5, 0.3333, 0.4206], ["Ga", 0.6667, 0.6667, 0.4206], ["Ga", 0.8333, 1.0, 0.4206], ["Ga", 0.6667, 0.1667, 0.4206], ["Ga", 0.8333, 0.5, 0.4206], ["Ga", 0.0, 0.8333, 0.4206], ["Ga", 1.0, 0.3333, 0.4206], ["N", 0.0, 0.5, 0.4073], ["N", 0.1667, 0.8333, 0.4073], ["N", 0.0, 0.0, 0.4073], ["N", 0.1667, 0.3333, 0.4073], ["N", 0.3333, 0.6667, 0.4073], ["N", 0.3333, 0.1667, 0.4073], ["N", 0.5, 0.5, 0.4073], ["N", 0.6667, 0.8333, 0.4073], ["N", 0.5, 0.0, 0.4073], ["N", 0.6667, 0.3333, 0.4073], ["N", 0.8333, 0.6667, 0.4073], ["N", 0.8333, 0.1667, 0.4073], ["Ga", 0.0, 0.5, 0.3667], ["Ga", 0.1667, 0.8333, 0.3667], ["Ga", 0.0, 0.0, 0.3667], ["Ga", 0.1667, 0.3333, 0.3667], ["Ga", 0.3333, 0.6667, 0.3667], ["Ga", 0.3333, 0.1667, 0.3667], ["Ga", 0.5, 0.5, 0.3667], ["Ga", 0.6667, 0.8333, 0.3667], ["Ga", 0.5, 0.0, 0.3667], ["Ga", 0.6667, 0.3333, 0.3667], ["Ga", 0.8333, 0.6667, 0.3667], ["Ga", 0.8333, 0.1667, 0.3667], ["N", 0.1667, 0.6667, 0.3534], ["N", 0.3333, 1.0, 0.3534], ["N", 0.1667, 0.1667, 0.3534], ["N", 0.3333, 0.5, 0.3534], ["N", 0.5, 0.8333, 0.3534], ["N", 0.5, 0.3333, 0.3534], ["N", 0.6667, 0.6667, 0.3534], ["N", 0.8333, 1.0, 0.3534], ["N", 0.6667, 0.1667, 0.3534], ["N", 0.8333, 0.5, 0.3534], ["N", 0.0, 0.8333, 0.3534], ["N", 1.0, 0.3333, 0.3534], ["H", 0.3333, 1.0, 0.3323], ["H", 0.1667, 0.1667, 0.3323], ["H", 0.3333, 0.5, 0.3323], ["H", 0.5, 0.8333, 0.3323], ["H", 0.6667, 0.6667, 0.3323], ["H", 0.6667, 0.1667, 0.3323], ["H", 0.8333, 0.5, 0.3323], ["H", 0.0, 0.8333, 0.3323], ["H", 1.0, 0.3333, 0.3323], ["Ga", 0.9976, 0.5014, 0.0009], ["Ga", 0.1692, 0.8284, 0.9998], ["Ga", 0.0014, 0.9963, 0.999], ["Ga", 0.1663, 0.3305, 0.9978], ["Ga", 0.3373, 0.6649, 0.0006], ["Ga", 0.3311, 0.163, 0.0007], ["Ga", 0.4976, 0.4984, 0.0067], ["Ga", 0.6701, 0.8376, 0.0006], ["Ga", 0.5005, 0.9967, 0.9992], ["Ga", 0.6615, 0.3268, 0.9998], ["Ga", 0.829, 0.6615, 0.0003], ["Ga", 0.8341, 0.1588, 0.9993], ["N", 0.1689, 0.6627, 0.0135], ["N", 0.3336, 0.9965, 0.0131], ["N", 0.167, 0.1654, 0.0131], ["N", 0.3313, 0.4973, 0.0142], ["N", 0.5018, 0.8334, 0.0138], ["N", 0.4977, 0.3311, 0.0141], ["N", 0.6656, 0.6665, 0.0132], ["N", 0.839, 0.9982, 0.0148], ["N", 0.6676, 0.1637, 0.0127], ["N", 0.827, 0.4933, 0.0135], ["N", 0.0, 0.8261, 0.0128], ["N", 0.9984, 0.3329, 0.0116], ["Ga", 0.1671, 0.6666, 0.0539], ["Ga", 0.3335, 0.999, 0.0536], ["Ga", 0.1662, 0.1665, 0.0533], ["Ga", 0.331, 0.4994, 0.0546], ["Ga", 0.5005, 0.8341, 0.0538], ["Ga", 0.4997, 0.3316, 0.0548], ["Ga", 0.6683, 0.6687, 0.0545], ["Ga", 0.835, 0.0005, 0.0542], ["Ga", 0.6672, 0.1658, 0.0533], ["Ga", 0.8323, 0.4988, 0.0539], ["Ga", 0.0006, 0.8332, 0.0533], ["Ga", 0.9996, 0.3328, 0.0529], ["N", 0.0, 0.5, 0.0672], ["N", 0.1667, 0.8333, 0.0672], ["N", 0.0, 0.0, 0.0672], ["N", 0.1667, 0.3333, 0.0672], ["N", 0.3333, 0.6667, 0.0672], ["N", 0.3333, 0.1667, 0.0672], ["N", 0.5, 0.5, 0.0672], ["N", 0.6667, 0.8333, 0.0672], ["N", 0.5, 0.0, 0.0672], ["N", 0.6667, 0.3333, 0.0672], ["N", 0.8333, 0.6667, 0.0672], ["N", 0.8333, 0.1667, 0.0672], ["Ga", 0.0, 0.5, 0.1078], ["Ga", 0.1667, 0.8333, 0.1078], ["Ga", 0.0, 0.0, 0.1078], ["Ga", 0.1667, 0.3333, 0.1078], ["Ga", 0.3333, 0.6667, 0.1078], ["Ga", 0.3333, 0.1667, 0.1078], ["Ga", 0.5, 0.5, 0.1078], ["Ga", 0.6667, 0.8333, 0.1078], ["Ga", 0.5, 0.0, 0.1078], ["Ga", 0.6667, 0.3333, 0.1078], ["Ga", 0.8333, 0.6667, 0.1078], ["Ga", 0.8333, 0.1667, 0.1078], ["N", 0.1667, 0.6667, 0.1211], ["N", 0.3333, 1.0, 0.1211], ["N", 0.1667, 0.1667, 0.1211], ["N", 0.3333, 0.5, 0.1211], ["N", 0.5, 0.8333, 0.1211], ["N", 0.5, 0.3333, 0.1211], ["N", 0.6667, 0.6667, 0.1211], ["N", 0.8333, 1.0, 0.1211], ["N", 0.6667, 0.1667, 0.1211], ["N", 0.8333, 0.5, 0.1211], ["N", 0.0, 0.8333, 0.1211], ["N", 1.0, 0.3333, 0.1211], ["Ga", 0.1667, 0.6667, 0.1617], ["Ga", 0.3333, 1.0, 0.1617], ["Ga", 0.1667, 0.1667, 0.1617], ["Ga", 0.3333, 0.5, 0.1617], ["Ga", 0.5, 0.8333, 0.1617], ["Ga", 0.5, 0.3333, 0.1617], ["Ga", 0.6667, 0.6667, 0.1617], ["Ga", 0.8333, 1.0, 0.1617], ["Ga", 0.6667, 0.1667, 0.1617], ["Ga", 0.8333, 0.5, 0.1617], ["Ga", 0.0, 0.8333, 0.1617], ["Ga", 1.0, 0.3333, 0.1617], ["N", 0.0, 0.5, 0.175], ["N", 0.1667, 0.8333, 0.175], ["N", 0.0, 0.0, 0.175], ["N", 0.1667, 0.3333, 0.175], ["N", 0.3333, 0.6667, 0.175], ["N", 0.3333, 0.1667, 0.175], ["N", 0.5, 0.5, 0.175], ["N", 0.6667, 0.8333, 0.175], ["N", 0.5, 0.0, 0.175], ["N", 0.6667, 0.3333, 0.175], ["N", 0.8333, 0.6667, 0.175], ["N", 0.8333, 0.1667, 0.175], ["Ga", 0.0, 0.5, 0.2156], ["Ga", 0.1667, 0.8333, 0.2156], ["Ga", 0.0, 0.0, 0.2156], ["Ga", 0.1667, 0.3333, 0.2156], ["Ga", 0.3333, 0.6667, 0.2156], ["Ga", 0.3333, 0.1667, 0.2156], ["Ga", 0.5, 0.5, 0.2156], ["Ga", 0.6667, 0.8333, 0.2156], ["Ga", 0.5, 0.0, 0.2156], ["Ga", 0.6667, 0.3333, 0.2156], ["Ga", 0.8333, 0.6667, 0.2156], ["Ga", 0.8333, 0.1667, 0.2156], ["N", 0.1667, 0.6667, 0.2289], ["N", 0.3333, 1.0, 0.2289], ["N", 0.1667, 0.1667, 0.2289], ["N", 0.3333, 0.5, 0.2289], ["N", 0.5, 0.8333, 0.2289], ["N", 0.5, 0.3333, 0.2289], ["N", 0.6667, 0.6667, 0.2289], ["N", 0.8333, 1.0, 0.2289], ["N", 0.6667, 0.1667, 0.2289], ["N", 0.8333, 0.5, 0.2289], ["N", 0.0, 0.8333, 0.2289], ["N", 1.0, 0.3333, 0.2289], ["H", 0.3333, 1.0, 0.2501], ["H", 0.1667, 0.1667, 0.2501], ["H", 0.3333, 0.5, 0.2501], ["H", 0.5, 0.8333, 0.2501], ["H", 0.6667, 0.6667, 0.2501], ["H", 0.6667, 0.1667, 0.2501], ["H", 0.8333, 0.5, 0.2501], ["H", 0.0, 0.8333, 0.2501], ["H", 1.0, 0.3333, 0.2501], ["B", 0.054, 0.4225, 0.6333], ["O", 0.0004, 0.0839, 0.6771], ["O", 0.6159, 0.3075, 0.9625], ["O", 0.8009, 0.4674, 0.8645], ["O", 0.5105, 0.1054, 0.8665], ["O", 0.3591, 0.1579, 0.9627], ["O", 0.0256, 0.155, 0.886], ["O", 0.8109, 0.6338, 0.9623], ["B", 0.2973, 0.9571, 0.6724], ["O", 0.6973, 0.9143, 0.7376], ["B", 0.7277, 0.0273, 0.907], ["Pr", 0.1785, 0.384, 0.9177], ["O", 0.5003, 0.767, 0.6582], ["B", 0.4501, 0.4644, 0.8771], ["O", 0.8081, 0.3494, 0.6603], ["B", 0.8321, 0.9672, 0.7241], ["Pr", 0.6431, 0.084, 0.7213], ["O", 0.9625, 0.7098, 0.862], ["O", 0.2117, 0.9907, 0.6598], ["O", 0.1003, 0.1062, 0.8442], ["O", 0.446, 0.6998, 0.7454], ["O", 0.8806, 0.5644, 0.8202], ["B", 0.9442, 0.8354, 0.6332], ["B", 0.8616, 0.6083, 0.7017], ["O", 0.0368, 0.9417, 0.8808], ["B", 0.8129, 0.9017, 0.8305], ["O", 0.1115, 0.8531, 0.81], ["Pr", 0.7251, 0.6883, 0.7431], ["O", 0.6768, 0.8649, 0.8296], ["O", 0.7992, 0.9832, 0.9225], ["B", 0.4497, 0.9316, 0.787], ["O", 0.3479, 0.2546, 0.777], ["B", 0.6458, 0.6229, 0.6805], ["O", 0.4956, 0.5135, 0.8506], ["O", 0.7182, 0.2796, 0.7482], ["O", 0.7018, 0.8646, 0.9638], ["Pr", 0.6882, 0.2741, 0.8895], ["O", 0.9162, 0.8456, 0.6604], ["O", 0.7867, 0.4944, 0.7734], ["O", 0.914, 0.6866, 0.7241], ["B", 0.9216, 0.1913, 0.8875], ["O", 0.9927, 0.5656, 0.9636], ["O", 0.8384, 0.1208, 0.9625], ["O", 0.3077, 0.9702, 0.8385], ["O", 0.2123, 0.8691, 0.6189], ["O", 0.8808, 0.1138, 0.7155], ["O", 0.6209, 0.0431, 0.9173], ["O", 0.0551, 0.4708, 0.6596], ["O", 0.6378, 0.2714, 0.7938], ["O", 0.6492, 0.6312, 0.6533], ["B", 0.2951, 0.8196, 0.6305], ["B", 0.4333, 0.0915, 0.8444], ["O", 0.8214, 0.8834, 0.6998], ["O", 0.5648, 0.6657, 0.6966], ["O", 0.7178, 0.5742, 0.6959], ["B", 0.784, 0.9894, 0.9517], ["O", 0.6876, 0.8086, 0.6201], ["O", 0.4972, 0.8546, 0.6974], ["B", 0.0365, 0.8341, 0.7863], ["O", 0.136, 0.9828, 0.718], ["B", 0.2779, 0.0414, 0.7179], ["B", 0.7155, 0.3462, 0.7709], ["B", 0.1133, 0.6829, 0.9457], ["O", 0.3791, 0.6746, 0.9638], ["O", 0.2686, 0.2084, 0.9102], ["B", 0.9158, 0.9396, 0.6785], ["B", 0.8523, 0.5888, 0.7944], ["B", 0.3357, 0.7159, 0.9418], ["O", 0.4934, 0.573, 0.6165], ["O", 0.486, 0.363, 0.8865], ["O", 0.4882, 0.2222, 0.9214], ["O", 0.5105, 0.9118, 0.81], ["B", 0.6051, 0.6757, 0.6305], ["B", 0.5994, 0.8598, 0.8075], ["B", 0.7937, 0.3291, 0.6311], ["B", 0.2031, 0.0047, 0.6303], ["O", 0.3792, 0.5024, 0.8935], ["O", 0.191, 0.3503, 0.9615], ["B", 0.255, 0.926, 0.8129], ["O", 0.1919, 0.8126, 0.9614], ["O", 0.3456, 0.0001, 0.6989], ["B", 0.0496, 0.9485, 0.7408], ["B", 0.5415, 0.8163, 0.7591], ["O", 0.3352, 0.9451, 0.7895], ["B", 0.56, 0.3037, 0.8108], ["O", 0.3036, 0.1276, 0.6193], ["O", 0.1039, 0.2991, 0.7026], ["O", 0.0254, 0.9895, 0.9622], ["O", 0.0523, 0.9638, 0.6209], ["O", 0.9337, 0.5577, 0.6871], ["Pr", 0.153, 0.977, 0.9312], ["B", 0.9977, 0.1676, 0.6979], ["B", 0.2709, 0.2685, 0.7975], ["O", 0.7818, 0.0919, 0.8815], ["B", 0.4659, 0.4381, 0.8269], ["O", 0.6871, 0.3393, 0.6191], ["O", 0.0054, 0.699, 0.9294], ["O", 0.8975, 0.727, 0.785], ["B", 0.4939, 0.888, 0.6676], ["O", 0.9394, 0.4174, 0.6173], ["O", 0.4623, 0.2031, 0.8274], ["O", 0.6092, 0.0266, 0.6618], ["O", 0.1284, 0.1772, 0.7973], ["O", 0.9278, 0.9508, 0.7431], ["O", 0.3646, 0.1422, 0.7363], ["B", 0.931, 0.461, 0.6695], ["B", 0.8773, 0.5786, 0.8489], ["B", 0.4895, 0.227, 0.9508], ["O", 0.141, 0.387, 0.6212], ["O", 0.5228, 0.9997, 0.617], ["O", 0.9496, 0.3146, 0.8973], ["O", 0.4978, 0.5132, 0.748], ["O", 0.5698, 0.4334, 0.8119], ["O", 0.2303, 0.251, 0.7352], ["B", 0.4134, 0.5613, 0.7408], ["O", 0.2862, 0.4867, 0.727], ["B", 0.5179, 0.9575, 0.9368], ["O", 0.0984, 0.92, 0.7646], ["B", 0.6343, 0.0647, 0.6337], ["B", 0.4053, 0.264, 0.9058], ["B", 0.0456, 0.0978, 0.8182], ["B", 0.2091, 0.3483, 0.7218], ["B", 0.9524, 0.8247, 0.863], ["O", 0.8508, 0.8342, 0.8489], ["O", 0.5128, 0.0096, 0.9614], ["O", 0.6052, 0.7981, 0.7833], ["B", 0.5198, 0.7503, 0.6856], ["B", 0.0531, 0.0674, 0.8702], ["O", 0.8866, 0.7146, 0.6192], ["O", 0.9069, 0.0066, 0.8134], ["O", 0.5013, 0.9247, 0.7611], ["O", 0.3494, 0.8769, 0.6586], ["B", 0.3183, 0.2231, 0.7497], ["O", 0.7684, 0.1662, 0.6239], ["O", 0.3284, 0.3651, 0.8182], ["O", 0.4212, 0.8311, 0.9263], ["O", 0.3089, 0.7179, 0.6199], ["B", 0.9164, 0.6275, 0.9512], ["O", 0.1963, 0.6353, 0.9324]]}, "definitions": "The barrier for holes is the channel's valence edge less the insulator's, and that for electrons is the insulator's conduction edge less the channel's. By our own rule, the glass's valence edge passes over one filled level for every 20 anions, which in oxides usually puts it 0.2 to 0.7 eV under the highest, and with nitrogen can put it further. Its conduction edge passes over up to as many empty levels that are spread over fewer than ten atoms.", "run_times": ["r²SCAN and HSE06 on the channel's crystal in our DFT code (4 atoms): 11 s on 16 vCPUs (Intel Xeon).", "melt, quench and vibrations of the glass with PET-MAD, 6 runs (125 atoms): 2,729 to 3,702 s each on 4 vCPUs (AMD EPYC).", "r²SCAN relaxation of the glass in our DFT code, 6 runs (125 atoms): 337 to 1,354 s each on 16 vCPUs (Intel Xeon).", "levels of the glass in our DFT code, once with HSE06 and twice with dielectric-dependent PBE0, 6 runs (125 atoms): 328 to 942 s each on 16 vCPUs (Intel Xeon).", "melt and quench of the insulator on the channel with PET-MAD, 10 runs (307 atoms): 874 to 2,074 s each on 16 vCPUs (AMD EPYC, Intel Xeon).", "r²SCAN relaxation of the stack in our DFT code, 10 runs (397 atoms): 694 to 1,571 s each on 16 vCPUs (Intel Xeon)."]}